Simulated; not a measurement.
{"material": "amorphous Tb₀.₆In₀.₄O₁.₅ on monolayer WSe₂", "family": "amorphous insulators on monolayer channels", "design": {"channel": "WSe2", "host": "Tb", "guest": "In", "share": 0.4, "nitrogen": 0}, "what": "one periodic stack of amorphous Tb₀.₆In₀.₄O₁.₅ and monolayer WSe₂, with two interfaces", "formula": "In20Tb30W12H8O79Se24", "method": "A stack is periodic, with one perfect trigonal prismatic sheet of 12 formula units between the two faces of a film of the insulator. The film was melted and quenched alone by the learned potential PET-MAD, with every mass set to 25 u, and four hydrogens on each face, which extra anions balance (two H₂O in an oxide). Restraints kept it within 21 Å, the anions apart, and each hydrogen on an anion near its face. That potential, with D3's dispersion, laid the sheet on the film and set the stack's height. Then r²SCAN+rVV10 relaxed its atoms for up to about eight steps at Γ, and r²SCAN at one other k-point lined up the sheet and the film's middle by the potentials at their atoms. The insulator's edges are medians over 6 cells of the glass alone, which PET-MAD quenched and r²SCAN relaxed. They are from PBE0 with 1/ε∞ of exact exchange, in one snapshot of PET-MAD's zero-point and 300 K vibrations. The sheet is cut from the 2H crystal, as r²SCAN+rVV10 relaxes that. Its edges are the free sheet's in HSE06, each moved as spin–orbit coupling moves r²SCAN's. The code is our DFT code, but for the crystal, the spin–orbit shifts and the glass's ε∞, which are VASP's.", "check_against_measurements": {"summary": "This method failed its check, against 20 barriers for holes by photoemission on MoS₂ and WS₂ of one or more layers. A change of insulator was 1.31 eV off (root mean square), where 0.5 was allowed and predicting no change gives 1.28. The values were 1.0 eV off, and the worst, one each of TiO₂ and ZnO, 2.5 eV. Three changes of channel on silica were 0.95 eV off, against 0.57. Six conduction edges by internal photoemission were from 0.4 eV too low to 1.4 eV too high. These figures are from before hydrogen was tethered to the anions in the melt. The channel's gap, which the barrier for electrons subtracts, is unchecked, as are the density, the permittivity and the bonds.", "properties": {}}, "known_limit": "Where our DFT code holds a lanthanide's 4f shell in the core, it uses pslibrary's PAW files with an added f projector. That projector was set by agreement with VASP, so a repeat in VASP isn't wholly independent.", "caveats": ["The barriers rest on the dipoles of the film's faces, which the potential and the assumed amount of hydrogen set, and the standard errors leave that out. The potential feels no long-range field, and nothing keeps a film unpolarised. So a stack's barriers are for the film's middle, between faces whose own can differ by 2 eV. An insulator that is grown on a sheet may meet it quite differently, and its screening of the sheet's gap isn't included.", "A stack has a gap if r²SCAN gives it over 0.3 eV at its one k-point. The others are averaged in, and the mean is unsound if they are the majority.", "The learned potential treated Tb as Y. DFT has Tb with its 4f shell in the core, so the edges leave out any 4f levels.", "By our own rule, a cell is partly crystallised if its cations' strongest Bragg peak is over half a perfect crystal's. Glassy ones have 0.15 to 0.4 of it, and some lie between.", "The hybrid's gaps of these glasses can miss those of real films by about 2 eV either way. Silica's is 9.9 eV against a measured 8.9 (Afanas'ev and Stesmans, 2000).", "The quick quench leaves defects in some films, such as molecules of water, or silicon with under four anions."], "this_stack": {"electron_barrier_ev": 1.04, "hole_barrier_ev": 1.452, "r2scan_gap_at_one_k_point_ev": 1.995}, "mean_of_all_stacks": {"electron_barrier_ev": 1.053, "hole_barrier_ev": 1.439, "percent_with_a_gap": 93.75}, "partly_crystallised": false, "strongest_bragg_peak_of_the_cations": 0.283, "closest_pair_across_without_hydrogen": {"atoms": "Se–O", "angstrom": 2.94}, "hydrogens_on_no_anion": 0, "oxygens_with_two_or_more_hydrogens": 0, "quench_ps": 14.7, "structure_from_learned_potential": {"lattice_angstrom": [[11.424, 0.0, 0.0], [-5.712, 9.894, 0.0], [0.0, 0.0, 24.932]], "sites_fractional": [["W", 0.1368, 0.6704, 0.0578], ["Se", 0.8027, 0.3363, 0.9907], ["Se", 0.7993, 0.3355, 0.122], ["W", 0.3055, 0.0034, 0.0577], ["Se", 0.9708, 0.6712, 0.9903], ["Se", 0.9684, 0.6698, 0.1236], ["W", 0.1342, 0.1718, 0.0591], ["Se", 0.803, 0.8386, 0.9899], ["Se", 0.7991, 0.8366, 0.1223], ["W", 0.3018, 0.5055, 0.0591], ["Se", 0.9694, 0.1731, 0.9922], ["Se", 0.9664, 0.1691, 0.1254], ["W", 0.4677, 0.8357, 0.0572], ["Se", 0.136, 0.5035, 0.9913], ["Se", 0.1353, 0.5044, 0.1259], ["W", 0.4693, 0.3372, 0.0577], ["Se", 0.1384, 0.0052, 0.993], ["Se", 0.1375, 0.0044, 0.1236], ["W", 0.6339, 0.6698, 0.0561], ["Se", 0.3005, 0.3379, 0.9934], ["Se", 0.303, 0.3382, 0.1254], ["W", 0.801, 0.0046, 0.057], ["Se", 0.4663, 0.6686, 0.9901], ["Se", 0.4709, 0.6717, 0.1246], ["W", 0.6328, 0.1686, 0.0568], ["Se", 0.302, 0.8365, 0.9902], ["Se", 0.3033, 0.8361, 0.1242], ["W", 0.8023, 0.5046, 0.0564], ["Se", 0.4681, 0.1711, 0.9904], ["Se", 0.4695, 0.1708, 0.1246], ["W", 0.9683, 0.8364, 0.0573], ["Se", 0.6341, 0.502, 0.9896], ["Se", 0.6368, 0.5055, 0.1235], ["W", 0.97, 0.3381, 0.0585], ["Se", 0.6329, 0.0026, 0.9904], ["Se", 0.6344, 0.0033, 0.1239], ["O", 0.6581, 0.29, 0.4637], ["Tb", 0.031, 0.2505, 0.6399], ["Tb", 0.3177, 0.9172, 0.4287], ["O", 0.2448, 0.5195, 0.7385], ["In", 0.382, 0.4286, 0.5723], ["O", 0.6885, 0.1131, 0.7757], ["O", 0.1121, 0.873, 0.4568], ["O", 0.15, 0.9285, 0.6767], ["In", 0.8127, 0.9909, 0.5824], ["O", 0.2238, 0.9723, 0.3576], ["In", 0.7279, 0.1719, 0.423], ["O", 0.3175, 0.047, 0.7553], ["O", 0.3813, 0.5142, 0.842], ["O", 0.7831, 0.51, 0.7392], ["O", 0.8226, 0.6094, 0.6374], ["O", 0.4331, 0.7664, 0.276], ["Tb", 0.7554, 0.9156, 0.7207], ["O", 0.072, 0.6606, 0.7309], ["Tb", 0.3502, 0.1356, 0.6623], ["Tb", 0.8431, 0.3524, 0.5378], ["Tb", 0.1352, 0.2871, 0.3148], ["In", 0.2936, 0.369, 0.7469], ["Tb", 0.547, 0.8335, 0.5019], ["In", 0.232, 0.59, 0.5551], ["O", 0.5919, 0.9378, 0.5867], ["O", 0.8562, 0.4303, 0.2409], ["O", 0.0473, 0.8808, 0.8232], ["O", 0.2235, 0.4677, 0.4749], ["O", 0.3706, 0.1374, 0.4447], ["Tb", 0.3908, 0.1508, 0.8374], ["O", 0.0384, 0.0868, 0.8895], ["O", 0.651, 0.8339, 0.8107], ["Tb", 0.0058, 0.7746, 0.3726], ["In", 0.9081, 0.6819, 0.7847], ["O", 0.9256, 0.0464, 0.7789], ["O", 0.1125, 0.1063, 0.2758], ["In", 0.0054, 0.7013, 0.5041], ["O", 0.7117, 0.8659, 0.3505], ["O", 0.5925, 0.267, 0.6911], ["O", 0.9437, 0.8555, 0.2258], ["Tb", 0.556, 0.9643, 0.8357], ["O", 0.4557, 0.5722, 0.3447], ["O", 0.9304, 0.3081, 0.4548], ["Tb", 0.2044, 0.6513, 0.2955], ["Tb", 0.8481, 0.8994, 0.8496], ["O", 0.9247, 0.2023, 0.5577], ["In", 0.1228, 0.0296, 0.5451], ["O", 0.9091, 0.1693, 0.2978], ["O", 0.9831, 0.8186, 0.5622], ["O", 0.2692, 0.4347, 0.2588], ["O", 0.2525, 0.2473, 0.5258], ["O", 0.5749, 0.443, 0.3908], ["Tb", 0.5621, 0.4877, 0.8422], ["Tb", 0.824, 0.9061, 0.4361], ["In", 0.8939, 0.2001, 0.8032], ["O", 0.5882, 0.319, 0.8192], ["In", 0.4411, 0.4351, 0.2803], ["O", 0.8543, 0.752, 0.3153], ["O", 0.5163, 0.7106, 0.4336], ["O", 0.4175, 0.2394, 0.2969], ["Tb", 0.6142, 0.4719, 0.6786], ["In", 0.0798, 0.2663, 0.4974], ["O", 0.9512, 0.5907, 0.4247], ["O", 0.3709, 0.8086, 0.792], ["O", 0.914, 0.3574, 0.747], ["O", 0.5157, 0.0182, 0.387], ["O", 0.0129, 0.6084, 0.8369], ["O", 0.988, 0.9773, 0.3752], ["O", 0.532, 0.4647, 0.5075], ["In", 0.7042, 0.303, 0.7621], ["O", 0.433, 0.6414, 0.5477], ["Tb", 0.1095, 0.0289, 0.7503], ["Tb", 0.8608, 0.6377, 0.2494], ["O", 0.4486, 0.0308, 0.8805], ["O", 0.2615, 0.7204, 0.3796], ["In", 0.8776, 0.3287, 0.3057], ["O", 0.1945, 0.216, 0.6912], ["In", 0.925, 0.5194, 0.6784], ["In", 0.3754, 0.9149, 0.5832], ["Tb", 0.4119, 0.4856, 0.4331], ["Tb", 0.8974, 0.9649, 0.2959], ["O", 0.0612, 0.3586, 0.839], ["Tb", 0.6609, 0.1442, 0.6439], ["Tb", 0.5058, 0.7374, 0.6306], ["O", 0.6372, 0.2142, 0.5679], ["O", 0.7528, 0.8232, 0.6361], ["Tb", 0.5121, 0.2285, 0.3731], ["Tb", 0.0907, 0.5129, 0.4238], ["O", 0.3102, 0.0528, 0.5708], ["In", 0.091, 0.5164, 0.7847], ["O", 0.7432, 0.8346, 0.5231], ["Tb", 0.4808, 0.2437, 0.5251], ["O", 0.2349, 0.291, 0.3919], ["Tb", 0.2881, 0.8494, 0.7185], ["O", 0.6433, 0.549, 0.2692], ["O", 0.0252, 0.6648, 0.301], ["O", 0.4576, 0.3163, 0.6134], ["O", 0.0586, 0.5565, 0.5202], ["O", 0.2693, 0.8592, 0.2492], ["Tb", 0.7184, 0.6501, 0.5625], ["In", 0.6649, 0.6491, 0.3499], ["O", 0.7268, 0.2859, 0.3573], ["O", 0.8179, 0.0901, 0.6646], ["In", 0.9515, 0.8316, 0.6468], ["Tb", 0.2203, 0.3193, 0.8747], ["Tb", 0.5059, 0.8142, 0.3617], ["Tb", 0.2514, 0.0385, 0.2763], ["O", 0.5383, 0.8046, 0.7095], ["O", 0.073, 0.4464, 0.3378], ["O", 0.5483, 0.5728, 0.6222], ["O", 0.8975, 0.368, 0.628], ["O", 0.2936, 0.7288, 0.6227], ["O", 0.2002, 0.4181, 0.5979], ["O", 0.5044, 0.4966, 0.7488], ["O", 0.8987, 0.8281, 0.7312], ["Tb", 0.4469, 0.6719, 0.7782], ["In", 0.7355, 0.4979, 0.4438], ["O", 0.024, 0.0646, 0.4781], ["In", 0.173, 0.0923, 0.4161], ["O", 0.7094, 0.0055, 0.4567], ["O", 0.7827, 0.064, 0.8733], ["O", 0.3541, 0.8414, 0.5053], ["O", 0.4046, 0.3113, 0.8898], ["O", 0.7701, 0.6734, 0.844], ["O", 0.8079, 0.5377, 0.5234], ["O", 0.7918, 0.7011, 0.4223], ["O", 0.0137, 0.0478, 0.6106], ["O", 0.4382, 0.0007, 0.6597], ["O", 0.2314, 0.2157, 0.8035], ["H", 0.8084, 0.3687, 0.2119], ["H", 0.9911, 0.9074, 0.1948], ["H", 0.3565, 0.8722, 0.2385], ["H", 0.4577, 0.7039, 0.261], ["H", 0.8251, 0.1096, 0.9062], ["H", 0.0834, 0.0488, 0.9097], ["H", 0.0946, 0.8573, 0.8491], ["H", 0.9696, 0.5597, 0.8691]]}, "structure_after_r2scan": {"lattice_angstrom": [[11.424, 0.0, 0.0], [-5.712, 9.894, 0.0], [0.0, 0.0, 24.932]], "sites_fractional": [["W", 0.1225, 0.6711, 0.0557], ["Se", 0.7892, 0.337, 0.9882], ["Se", 0.7852, 0.336, 0.1205], ["W", 0.2924, 0.0046, 0.0559], ["Se", 0.9562, 0.6715, 0.9881], ["Se", 0.9542, 0.6705, 0.1219], ["W", 0.1206, 0.1708, 0.0575], ["Se", 0.7892, 0.8392, 0.9873], ["Se", 0.7856, 0.8376, 0.1205], ["W", 0.2881, 0.506, 0.0575], ["Se", 0.9579, 0.1749, 0.9899], ["Se", 0.9529, 0.1699, 0.124], ["W", 0.455, 0.8366, 0.0549], ["Se", 0.1224, 0.5043, 0.9891], ["Se", 0.1216, 0.5057, 0.1243], ["W", 0.4562, 0.3365, 0.0564], ["Se", 0.1253, 0.0056, 0.9906], ["Se", 0.1241, 0.0036, 0.1223], ["W", 0.6206, 0.6703, 0.0542], ["Se", 0.2879, 0.338, 0.9925], ["Se", 0.2894, 0.3381, 0.1243], ["W", 0.788, 0.006, 0.0548], ["Se", 0.4524, 0.6688, 0.988], ["Se", 0.4574, 0.6723, 0.123], ["W", 0.6187, 0.1689, 0.0546], ["Se", 0.2887, 0.8377, 0.9877], ["Se", 0.2903, 0.8367, 0.1223], ["W", 0.7878, 0.5049, 0.0545], ["Se", 0.4546, 0.1716, 0.9877], ["Se", 0.4563, 0.1705, 0.1237], ["W", 0.9548, 0.8372, 0.0552], ["Se", 0.6195, 0.5018, 0.9876], ["Se", 0.6229, 0.5062, 0.1223], ["W", 0.9563, 0.3387, 0.0567], ["Se", 0.6195, 0.0034, 0.9876], ["Se", 0.621, 0.0039, 0.1221], ["O", 0.6631, 0.2909, 0.4642], ["Tb", 0.0344, 0.2521, 0.6421], ["Tb", 0.3216, 0.9178, 0.4297], ["O", 0.2451, 0.5156, 0.7395], ["In", 0.3859, 0.4288, 0.5721], ["O", 0.6904, 0.1103, 0.7759], ["O", 0.1165, 0.878, 0.4586], ["O", 0.1527, 0.926, 0.6777], ["In", 0.8184, 0.9911, 0.5837], ["O", 0.232, 0.9765, 0.3577], ["In", 0.735, 0.1754, 0.4235], ["O", 0.3216, 0.0453, 0.7564], ["O", 0.3835, 0.5124, 0.8441], ["O", 0.7861, 0.508, 0.7408], ["O", 0.8247, 0.6088, 0.6385], ["O", 0.44, 0.7688, 0.2761], ["Tb", 0.7572, 0.9152, 0.7224], ["O", 0.0748, 0.6599, 0.7318], ["Tb", 0.3533, 0.1359, 0.6622], ["Tb", 0.8471, 0.3532, 0.5383], ["Tb", 0.1389, 0.2833, 0.3125], ["In", 0.2963, 0.3667, 0.7482], ["Tb", 0.5538, 0.837, 0.5023], ["In", 0.2393, 0.594, 0.553], ["O", 0.5966, 0.9394, 0.5878], ["O", 0.8564, 0.4281, 0.2399], ["O", 0.0548, 0.883, 0.8262], ["O", 0.2282, 0.4679, 0.4746], ["O", 0.3758, 0.1386, 0.4453], ["Tb", 0.3906, 0.1468, 0.8395], ["O", 0.0387, 0.0851, 0.8925], ["O", 0.6513, 0.8303, 0.8128], ["Tb", 0.015, 0.7768, 0.3723], ["In", 0.9118, 0.6814, 0.7859], ["O", 0.9281, 0.044, 0.7808], ["O", 0.1148, 0.1002, 0.2714], ["In", 0.0089, 0.7022, 0.5044], ["O", 0.7188, 0.8669, 0.3519], ["O", 0.593, 0.2644, 0.6918], ["O", 0.9246, 0.8483, 0.2215], ["Tb", 0.5589, 0.9645, 0.8371], ["O", 0.4608, 0.5755, 0.3456], ["O", 0.9343, 0.3087, 0.457], ["Tb", 0.2098, 0.6493, 0.2953], ["Tb", 0.8496, 0.8966, 0.8515], ["O", 0.9247, 0.2007, 0.5597], ["In", 0.1271, 0.0287, 0.5445], ["O", 0.9118, 0.1683, 0.297], ["O", 0.9873, 0.8189, 0.563], ["O", 0.275, 0.4381, 0.2582], ["O", 0.2622, 0.2479, 0.5249], ["O", 0.5817, 0.4455, 0.3907], ["Tb", 0.5659, 0.4856, 0.8426], ["Tb", 0.8336, 0.9105, 0.4365], ["In", 0.8965, 0.1984, 0.804], ["O", 0.5884, 0.3126, 0.8201], ["In", 0.4459, 0.4384, 0.283], ["O", 0.8606, 0.7522, 0.3164], ["O", 0.5195, 0.7118, 0.4339], ["O", 0.4244, 0.2434, 0.2966], ["Tb", 0.6169, 0.4712, 0.6797], ["In", 0.0869, 0.271, 0.5027], ["O", 0.9559, 0.5922, 0.4248], ["O", 0.3696, 0.8061, 0.7953], ["O", 0.9168, 0.3549, 0.7476], ["O", 0.5209, 0.0201, 0.388], ["O", 0.0172, 0.6096, 0.8382], ["O", 0.997, 0.9832, 0.374], ["O", 0.5396, 0.4673, 0.5075], ["In", 0.7054, 0.3, 0.7622], ["O", 0.4395, 0.6402, 0.5474], ["Tb", 0.1123, 0.026, 0.7508], ["Tb", 0.8626, 0.6376, 0.2491], ["O", 0.4509, 0.0294, 0.8849], ["O", 0.2616, 0.7219, 0.3796], ["In", 0.8813, 0.3284, 0.3048], ["O", 0.1988, 0.2154, 0.6921], ["In", 0.9274, 0.5187, 0.6792], ["In", 0.3776, 0.9135, 0.5841], ["Tb", 0.4172, 0.4867, 0.4337], ["Tb", 0.8986, 0.9631, 0.2947], ["O", 0.0614, 0.3585, 0.8403], ["Tb", 0.6646, 0.1428, 0.6444], ["Tb", 0.5094, 0.7394, 0.6315], ["O", 0.6399, 0.2141, 0.5685], ["O", 0.7559, 0.8225, 0.6375], ["Tb", 0.5165, 0.2296, 0.3735], ["Tb", 0.0939, 0.5114, 0.4232], ["O", 0.314, 0.0526, 0.5717], ["In", 0.0922, 0.5154, 0.7857], ["O", 0.7489, 0.8367, 0.5238], ["Tb", 0.485, 0.2447, 0.5251], ["O", 0.2486, 0.2948, 0.388], ["Tb", 0.2917, 0.8485, 0.7196], ["O", 0.6473, 0.5524, 0.2699], ["O", 0.0302, 0.6652, 0.2998], ["O", 0.4629, 0.3183, 0.6135], ["O", 0.0632, 0.5579, 0.5198], ["O", 0.2732, 0.8578, 0.2481], ["Tb", 0.7192, 0.6486, 0.5626], ["In", 0.6708, 0.6512, 0.3515], ["O", 0.7327, 0.288, 0.3575], ["O", 0.8229, 0.089, 0.6662], ["In", 0.9543, 0.8305, 0.6473], ["Tb", 0.2206, 0.319, 0.8761], ["Tb", 0.513, 0.8194, 0.3622], ["Tb", 0.262, 0.0418, 0.2762], ["O", 0.5377, 0.8068, 0.7115], ["O", 0.0764, 0.4437, 0.337], ["O", 0.5486, 0.572, 0.6239], ["O", 0.8995, 0.3665, 0.6292], ["O", 0.2963, 0.7257, 0.6227], ["O", 0.196, 0.411, 0.5918], ["O", 0.507, 0.4945, 0.7508], ["O", 0.9007, 0.8261, 0.7328], ["Tb", 0.4473, 0.6708, 0.7805], ["In", 0.7408, 0.4991, 0.4444], ["O", 0.0311, 0.0712, 0.4783], ["In", 0.18, 0.0985, 0.4164], ["O", 0.7132, 0.0058, 0.4553], ["O", 0.7842, 0.063, 0.8743], ["O", 0.3544, 0.8362, 0.5066], ["O", 0.4064, 0.3091, 0.8921], ["O", 0.7745, 0.6706, 0.8461], ["O", 0.8126, 0.5385, 0.5242], ["O", 0.7991, 0.7034, 0.4236], ["O", 0.0208, 0.0504, 0.611], ["O", 0.4411, 0.9988, 0.6604], ["O", 0.2328, 0.2141, 0.8052], ["H", 0.7977, 0.3632, 0.2136], ["H", 0.99, 0.9116, 0.1967], ["H", 0.3609, 0.8701, 0.2387], ["H", 0.461, 0.7021, 0.2628], ["H", 0.8248, 0.1118, 0.9069], ["H", 0.0942, 0.0437, 0.8953], ["H", 0.1019, 0.851, 0.8487], ["H", 0.9708, 0.5586, 0.8697]]}, "definitions": "The barrier for holes is the channel's valence edge less the insulator's, and that for electrons is the insulator's conduction edge less the channel's. By our own rule, the glass's valence edge passes over one filled level for every 20 anions, which in oxides usually puts it 0.2 to 0.7 eV under the highest, and with nitrogen can put it further. Its conduction edge passes over up to as many empty levels that are spread over fewer than ten atoms.", "run_times": ["r²SCAN and HSE06 on the channel in our DFT code, 2 runs (3 to 12 atoms): 24 to 45 s each on 16 vCPUs (AMD EPYC, Intel Xeon).", "melt, quench and vibrations of the glass with PET-MAD, 6 runs (100 atoms): 1,605 to 2,419 s each on 4 vCPUs (AMD EPYC).", "r²SCAN relaxation of the glass in our DFT code, 6 runs (100 atoms): 94 to 527 s each on 16 vCPUs (AMD EPYC).", "levels of the glass in our DFT code, once with HSE06 and twice with dielectric-dependent PBE0, 6 runs (100 atoms): 306 to 399 s each on 16 vCPUs (AMD EPYC, Intel Xeon).", "melt and quench of the film with PET-MAD, 16 runs (137 atoms): 2,059 to 2,475 s each on 4 vCPUs (AMD EPYC).", "relaxation of the sheet on the film with PET-MAD and D3, 16 runs (173 atoms): 570 to 3,611 s each on 4 vCPUs (AMD EPYC).", "r²SCAN+rVV10 relaxation of the stack in our DFT code, 16 runs (173 atoms): 100 to 329 s each on 16 vCPUs (AMD EPYC, Intel Xeon)."]}